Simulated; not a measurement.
{"formula": "NpPd2Au3", "space_group": "Imm2", "property": "relaxed structure and formation energy", "method": {"name": "r²SCAN", "program": "dft", "known_error": "On compounds of Pa to Cm in our tests, with or without rVV10, it missed over 50 measured formation enthalpies by 0.07 to 0.08 eV per atom and 147 volumes by 2.2% on average."}, "notes": ["A learned potential took the relaxation's first steps, and DFT finished it. No distortion of lower symmetry was looked for, except any that an order of spins or orbitals brings, so the crystal may be unstable against one.", "The values with spin–orbit coupling rest on a further run, with no atom moved and the spins started along c. All the others leave it out. With Pa to Cm we haven't tested the coupling's effect on the formation energy against measurement, and it can differ much between functionals and between programs.", "The hull is built from a list of measured and predicted phases of these elements, in the same method. Most of those were relaxed by a learned potential and then loosely by DFT, which in a few left the potential's cell as it was.", "In our tests the cohesive energies of 22 transition metals missed by 0.4 eV per atom on average, and a compound carries its elements' errors in proportion.", "In our tests the cohesive energies of Th to Cm missed by up to 1 eV per atom.", "The states at the Fermi level are averaged over about 0.1 eV.", "A label such as Au1 counts that element's sites, in the structure's order.", "Our list of phases has no other structure of this formula, so none was compared.", "A partly filled 5f shell has several states in r²SCAN, and a calculation can end in one that is up to 0.1 eV per atom above the lowest, with another gap and another ranking of the magnetic orders. In our tests, r²SCAN's volumes for metals with moments on uranium, plutonium or americium ran from 6% too small to 15% too large.", "The moments on neptunium are the spins alone, without the orbital moment, which opposes the spin and is usually as large or larger. The real moments on neptunium, and their order, may be quite different, and in many such metals they vanish.", "Neptunium has no stable isotope, so this crystal is radioactive.", "r²SCAN can give a metal moments that are too large, or that the real one lacks, and can choose the wrong order."], "caution": "Some of these results are doubtful; see the notes after them.", "structure": {"cell": {"a": 5.408, "b": 5.479, "c": 7.64}, "sites": [["Np", "2a", 0, 0, 0], ["Pd", "4d", 0, 0.2497, 0.3721], ["Au", "2b", 0, 0.5, 0.7445], ["Au", "4c", 0.2492, 0, 0.6209]], "relaxed_in": "r²SCAN", "before_relaxation": {"source": "a guess, made by putting other elements into another crystal's structure, and relaxing or resizing it with learned potentials", "space_group": "Imm2", "cell": {"a": 5.419, "b": 5.48, "c": 7.627}, "sites": [["Np", "2a", 0, 0, 0], ["Pd", "4d", 0, 0.2498, 0.3715], ["Au", "2b", 0, 0.5, 0.7405], ["Au", "4c", 0.2497, 0, 0.6204]]}}, "values": {"formation_energy_eV_per_atom": -0.559, "energy_above_hull_meV_per_atom": 0, "cohesive_energy_eV_per_atom": 4.36, "band_gap_eV": 0.0, "states_at_fermi_level_per_eV_per_atom": 0.2, "unenhanced_sommerfeld_coefficient_mJ_per_K2_per_mol_of_atoms": 0.47, "density_g_per_cm3": 15.27, "volume_Å3_per_atom": 18.86, "magnetic_order": "antiferromagnetic", "kind_of_order_is_decided_in_this_method": false, "net_moment_μB_per_formula_unit": 0.0, "formation_energy_with_spin_orbit_eV_per_atom": -0.532, "band_gap_with_spin_orbit_eV": 0.0, "states_at_fermi_level_with_spin_orbit_per_eV_per_atom": 0.24, "dimensions_of_bonding": 3, "is_polar": true, "nearest_neighbours_Å": {"Au–Au": 2.7, "Pd–Au": 2.7, "Np–Pd": 3.15}, "neighbours": {"Np": "6 Pd (2 at 3.15 and 4 at 3.19 Å) and 10 Au (6 at 3.19, 2 at 3.29 and 2 at 3.36 Å)", "Pd": "7 Au (4 at 2.70 to 2.72 and 3 at 3.16 to 3.18 Å), 2 Pd at 2.74 Å and 3 Np (1 at 3.15 and 2 at 3.19 Å) [icosahedron]", "Au1": "6 Pd (2 at 3.16 and 4 at 3.18 Å), 6 Au (2 at 3.18 and 4 at 3.20 Å) and 4 Np (2 at 3.29 and 2 at 3.36 Å)", "Au2": "5 Au (2 at 2.70 to 2.71 and 3 at 3.18 to 3.20 Å), 4 Pd (2 at 2.70 and 2 at 2.72 Å) and 3 Np at 3.19 Å [icosahedron]"}, "lowest_mixture_of_other_formulas": [{"formula": "Np2Pd3Au4", "space_group": "Fmmm", "share_of_atoms": 0.722, "formation_energy_eV_per_atom": -0.627, "structure_is_by_analogy": true}, {"formula": "Pd3Au8", "space_group": "C2/m", "share_of_atoms": 0.204, "formation_energy_eV_per_atom": -0.099, "structure_is_from": "Alexandria"}, {"formula": "NpPd6Au5", "space_group": "Immm", "share_of_atoms": 0.074, "formation_energy_eV_per_atom": -0.338, "structure_is_from": "Alexandria"}], "energy_above_that_mixture_meV_per_atom": -61}, "notes_on_the_results": {"notes": ["The formation energy is relative to α-Np, fcc Pd (ferromagnetic in r²SCAN, unlike the real metal; the moments lower that metal by about 10 meV per Pd atom) and fcc Au.", "The relaxed crystal is itself among the listed phases, one built by analogy with a form of CePt₂Au₃.", "Its electrons could fill whole bands, but these overlap the next by at least 0.83 eV. DFT can miss strong correlation in the 5f bands of neptunium, so the real states at the Fermi level may be quite different.", "Its orders lie further apart than couplings of spins could put them, mostly by their fillings of the 5f orbitals, so the order is in doubt."]}, "run_times": {"relaxation_and_ground_state": ["The learned potential PET-OMat, first guess at the structure, which DFT may not use (6 atoms): 13 s on 4 vCPUs (AMD EPYC).", "r²SCAN single point, 6 runs (spin-polarised): from 38 s (6 atoms, 72 k-points) to 3.9 min (6 atoms, 9×9×9 k-mesh) on 4 vCPUs (Intel Xeon), summing to 11 min.", "r²SCAN single point, 4 runs (12 atoms, spin-polarised): from 31 s (160 k-points, light settings) to 14 min (405 k-points) on 16 vCPUs (Intel Xeon), summing to 16 min.", "r²SCAN relaxation (6 atoms, 7×7×7 k-mesh, spin-polarised, 4 steps): 1.7 min on 16 vCPUs (Intel Xeon).", "r²SCAN single point with band energies (12 atoms, 405 k-points, bands at 242 k-points, spin-polarised): 8.3 min on 16 vCPUs (AMD EPYC).", "r²SCAN single point with density of states (12 atoms, 81 k-points, 648-point k-mesh for the density of states, spin-polarised): 5.4 min on 16 vCPUs (Intel Xeon).", "r²SCAN+SOC single point with density of states (12 atoms, 81 k-points, 648-point k-mesh for the density of states): 7.3 min on 16 vCPUs (AMD EPYC).", "Together these used 11 vCPU-hours."]}}